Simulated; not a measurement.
{"formula": "Tl4IBr3", "space_group": "Cmmm", "property": "spin–orbit splittings at the band edges", "method": {"name": "r²SCAN with spin–orbit coupling", "program": "dft", "known_error": "In our tests on 11 semiconductors with no atom heavier than tellurium, r²SCAN's split-off energies were typically 5% under the measured ones (in Carrier and Wei, arXiv:cond-mat/0403409), while its gaps are usually too narrow, and its spin splittings have had only one test against measurement (Sakano et al., arXiv:1205.3005)."}, "notes": ["The bands, and so the gap, were made self-consistent with spin–orbit coupling, with no atom moved.", "The crystal has an inversion, which with time reversal keeps every level twofold, so no band's spins are split.", "The remaining notes are on the crystal's structure and ground state.", "Without spin–orbit coupling, the gap in r²SCAN+rVV10 of a halide of Tl or Pb is typically about 10% too narrow.", "With spin–orbit coupling a gap in r²SCAN+rVV10 is usually too narrow, so it needn't be nearer the real one than the gap without."], "structure": {"cell": {"a": 9.435, "b": 13.388, "c": 4.746}, "sites": [["Tl", "4g", 0.2377, 0, 0], ["Tl", "4j", 0, 0.2441, 0.5], ["I", "2c", 0.5, 0, 0.5], ["Br", "2d", 0, 0, 0.5], ["Br", "4e", 0.25, 0.25, 0]], "relaxed_in": "r²SCAN+rVV10", "starting_structure": "a calculated one from the Alexandria database"}, "values": {"r²SCAN_gap_without_the_coupling_eV": 2.17, "r²SCAN_gap_with_the_coupling_eV": 1.88, "valence_top_at": "Γ", "conduction_bottom_at": "Γ", "valence_spin_splitting_meV": 0, "valence_spin_splitting_coefficient_α_eV_Å": 0, "conduction_spin_splitting_meV": 0, "conduction_spin_splitting_coefficient_α_eV_Å": 0}, "ground_state": {"method": "r²SCAN+rVV10", "program": "dft", "energy_above_hull_meV_per_atom": 36, "magnetic_order": "none"}, "notes_on_the_results": {"notes": ["Without the coupling, neither edge is a threefold level that lies clear of the other bands, so no split-off energy is given."]}, "run_times": {"this_property": ["r²SCAN single point, 2 runs (8 atoms): 12 s (32 k-points) and 16 s (120 k-points) on 4 vCPUs (Intel Xeon).", "r²SCAN single point with band energies, 2 runs (8 atoms, 32 k-points): 7 s (bands at 23 k-points) and 11 s (bands at 64 k-points) on 4 vCPUs (AMD EPYC).", "r²SCAN+SOC single point with band energies (8 atoms, 32 k-points, with a search for the band edges over many further k-points): 14 s on 16 vCPUs (Intel Xeon).", "Together these used 6.8 vCPU-minutes."]}}